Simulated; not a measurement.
{"formula": "Hf4NiGa", "space_group": "I422", "property": "orbital make-up of the electronic states", "method": {"name": "r²SCAN, with Löwdin's projections of the states", "program": "our DFT code", "known_error": "In our tests on 61 crystals, our DFT code and VASP agreed within 0.05 eV on a centre and 1 point on a share nine times in ten, but another choice of orbitals often changes a share by 10 to 60% of itself, and typically moves a centre by 0.1 eV, or by 0.3 for an early metal's d and 0.7 for a metal's p."}, "notes": ["Our DFT code projects the states on free atoms' orbitals, made orthogonal by Löwdin's method, and our own script averages over energy, so counts and shares are approximate.", "A shell's centre is the mean energy of the middle 80% of its filled states, over all its element's atoms, and its marks are the means around their 10% and 90% points. Its count includes its share of the bonds, so a formally empty shell has one too.", "Energies are from the Fermi level, and states are counted down to −12 eV, or −17 for Hf 5d, Ga 4s and Ga 4p. A shell may have gaps between its marks, so its centre is a mean and needn't be a level. Weight in a distant band can pull a mark far out, and the centre too.", "Densities of states are of both spins, and are converged to about 5%, except beside narrow peaks and in dips. Those at the Fermi level are averaged over about 0.1 eV, so beside a steep edge they take in its tail.", "The rest of the states lies in shells that aren't named, such as most elements' outer s, or in no orbital, as between the atoms. Most metals' empty p shells aren't projected on, so their neighbours' counts and shares take in part of that weight.", "These states are calculated without spin–orbit coupling, which would split Hf 5d."], "caution": "The crystal's structure or ground state is in some doubt; see the notes after the results.", "structure": {"cell": {"a": 6.582, "c": 5.169}, "sites": [["Hf", "8j", 0.1579, 0.6579, 0.25], ["Ni", "2a", 0, 0, 0], ["Ga", "2b", 0, 0, 0.5]], "relaxed_in": "r²SCAN", "starting_structure": "a calculated one from the Open Quantum Materials Database"}, "values": {"filled_shells": {"Hf 5d": {"electrons_per_atom": 3.0, "centre_eV": -1.59, "lower_mark_eV": -4.2, "upper_mark_eV": -0.3}, "Ni 3d": {"electrons_per_atom": 8.8, "centre_eV": -2.3, "lower_mark_eV": -3.1, "upper_mark_eV": -1.0}, "Ga 4s": {"electrons_per_atom": 1.1, "centre_eV": -7.11, "lower_mark_eV": -8.3, "upper_mark_eV": -3.0}, "Ga 4p": {"electrons_per_atom": 2.6, "centre_eV": -2.73, "lower_mark_eV": -5.1, "upper_mark_eV": -0.6}}, "states_at_the_fermi_level_per_eV_per_atom": 0.99, "mean_states_per_eV_per_atom_in_ranges_from_the_fermi_level": {"−1.5 to 0 eV": 1.13, "−0.3 to 0 eV": 0.79, "0 to 0.3 eV": 1.2, "0 to 1.5 eV": 0.75}, "shares_at_the_fermi_level_percent": {"Hf 5d": 75, "Ni 3d": 9, "Ga 4p": 6, "the rest": 10}, "states_at_the_fermi_level_per_eV_per_atom_of_its_element": {"Hf 5d": 1.11, "Ni 3d": 0.54, "Ga 4s": 0.02, "Ga 4p": 0.33}}, "ground_state": {"method": "r²SCAN", "program": "our DFT code", "energy_above_hull_meV_per_atom": 54, "magnetic_order": "none"}, "notes_on_the_results": {"notes": ["Within 1.5 eV of the Fermi level the density of states, per eV and atom and averaged over about 0.1 eV, is highest (1.60) at −0.90 eV. It stays above half of that from −1.33 to −0.23 eV. Within 1.5 eV of the Fermi level it is lowest (0.41) at +0.90 eV.", "The remaining notes are on the crystal's structure and ground state.", "Another structure of this formula, one from Alexandria in space group P4/mcc, lies 28 meV per atom below the crystal."]}, "run_times": {"this_property": ["Our DFT code, r²SCAN single point with density of states (6 atoms, 9×9×9 k-mesh, 16×16×16 k-mesh for the density of states): 24 s on 16 vCPUs (AMD EPYC)."]}}